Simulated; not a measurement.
{"formula": "Mg3AgZn2", "space_group": "Cmmm", "property": "relaxed structure and formation energy", "method": {"name": "r²SCAN", "program": "dft", "known_error": "On alloys and other crystals with few anions or none in our tests, it missed measured formation enthalpies by 0.05 eV per atom and volumes by 1.5% on average. Its competing phases and elements may have used any of our builds. Put on one zero, their energies agreed within 0.13 meV per atom in nine of ten, but about one magnetic run in fifty ended in another state."}, "notes": ["A learned potential took the relaxation's first steps, and DFT finished it. No distortion of lower symmetry was looked for, except any that an order of spins or orbitals brings, so the crystal may be unstable against one.", "The hull is built from a list of measured and predicted phases of these elements, in the same method. Most of those were relaxed by a learned potential and then loosely by DFT, which in a few left the potential's cell as it was.", "In our tests the cohesive energies of 22 transition metals missed by 0.4 eV per atom on average, and a compound carries its elements' errors in proportion.", "The states at the Fermi level are averaged over about 0.1 eV.", "A label such as Mg1 counts that element's sites, in the structure's order.", "The formation energy is relative to hcp Mg, fcc Ag and hcp Zn.", "Our list of phases has no other structure of this formula, so none was compared."], "structure": {"cell": {"a": 4.664, "b": 13.952, "c": 3.238}, "sites": [["Mg", "2a", 0, 0, 0], ["Mg", "4i", 0, 0.3322, 0], ["Ag", "2c", 0.5, 0, 0.5], ["Zn", "4j", 0, 0.1664, 0.5]], "relaxed_in": "r²SCAN", "before_relaxation": {"source": "a calculated one from the Alexandria database", "space_group": "Cmmm", "cell": {"a": 4.789, "b": 14.224, "c": 3.202}, "sites": [["Mg", "2a", 0, 0, 0], ["Mg", "4i", 0, 0.3326, 0], ["Ag", "2c", 0.5, 0, 0.5], ["Zn", "4j", 0, 0.1669, 0.5]]}}, "values": {"formation_energy_eV_per_atom": -0.119, "energy_above_hull_meV_per_atom": 44, "cohesive_energy_eV_per_atom": 1.94, "band_gap_eV": 0.0, "states_at_fermi_level_per_eV_per_atom": 0.27, "unenhanced_sommerfeld_coefficient_mJ_per_K2_per_mol_of_atoms": 0.65, "density_g_per_cm3": 4.91, "volume_Å3_per_atom": 17.56, "magnetic_order": "none", "dimensions_of_bonding": 3, "is_polar": false, "nearest_neighbours_Å": {"Mg–Zn": 2.82, "Mg–Ag": 2.84}, "neighbours": {"Mg1": "4 Zn at 2.83 Å, 4 Ag at 2.84 Å and 6 Mg (2 at 3.24 and 4 at 3.30 Å)", "Mg2": "6 Zn (2 at 2.82 and 4 at 2.84 Å), 2 Ag at 2.85 Å and 6 Mg (2 at 3.24, 2 at 3.27 and 2 at 3.30 Å)", "Ag": "8 Mg (4 at 2.84 and 4 at 2.85 Å), 2 Ag at 3.24 Å and 4 Zn at 3.29 Å", "Zn": "8 Mg (2 at 2.82, 2 at 2.83 and 4 at 2.84 Å), 4 Zn (2 at 3.24 and 2 at 3.30 Å) and 2 Ag at 3.29 Å"}, "lowest_mixture_of_other_formulas": [{"formula": "Mg2Ag", "space_group": "Fd-3m", "share_of_atoms": 0.5, "formation_energy_eV_per_atom": -0.16, "structure_is_from": "Alexandria"}, {"formula": "MgZn2", "space_group": "P6_3/mmc", "share_of_atoms": 0.5, "formation_energy_eV_per_atom": -0.165, "structure_is_from": "the Materials Project"}], "energy_above_that_mixture_meV_per_atom": 44}, "notes_on_the_results": {"notes": ["No lower state came from starting with parallel spins."]}, "run_times": {"relaxation_and_ground_state": ["The learned potential PET-MAD, first guess at the structure, which DFT may not use (6 atoms): 13 s on 4 vCPUs (AMD EPYC).", "r²SCAN single point, 5 runs (6 atoms): from 7 s (105 k-points, spin-polarised) to 13 s (864 k-points) on 4 vCPUs (AMD EPYC), summing to 48 s.", "r²SCAN relaxation (6 atoms, 360 k-points, 4 steps): 13 s on 4 vCPUs (AMD EPYC).", "r²SCAN relaxation (6 atoms, 864 k-points, 6 steps): 11 s on 16 vCPUs (AMD EPYC).", "r²SCAN single point with band energies (6 atoms, 384 k-points, bands at 318 k-points): 7 s on 16 vCPUs (AMD EPYC).", "Together these used 9.7 vCPU-minutes."]}}